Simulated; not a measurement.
{"material": "amorphous SiO₂/largely crystalline HfO₂ with an oxide layer of Ce", "family": "dipole layers between amorphous silica and largely crystalline hafnia", "design": {"dopant": "Ce", "codopant": null, "share": 50}, "added_cations_1e14_per_cm2": {"Ce": 7.26}, "method": "Learned potentials made this structure. NEP89 quenched the two films, and PET-MAD relaxed them, and then, with every mass set to 25 u, melted the middle of the stack at 5000 K, held it at 3200 K for 4.5 ps, cooled it to 1400 K in 9 ps and then to 100 K, and relaxed it. r²SCAN at 500 eV (PAW, Γ point, dipole correction) then relaxed it for up to 12 steps, towards 0.12 eV/Å. Atoms tagged 0 stayed where the potentials put them, and those tagged 2 moved as one body. The undoped stacks' and crystalline oxides' values were calculated beforehand in the DFT code, with the same PAW files. A threshold shift is the vacuum step of a blank, which is the same stack with a layer of HfO₂, less this stack's.", "check_against_measurements": "This method missed its check: for six elements, differences between mean shifts were 0.32 V off, where 0.25 was allowed and predicting no change gives 0.44. That supports a large change's direction, and not its size. The other quantities are unchecked. No measured shift was compared for Ce.", "limits": "There is no silicon channel, gate metal or fixed charge, and the layer was put at the interface by hand. The potentials have no explicit long-range electrostatics. PET-MAD's energies favour large dipoles more than r²SCAN's do, so it probably exaggerates differences between layers. The slab's free faces can set its gap. The melt's height is fixed by an assumed volume for each oxide, which the added thickness mostly repeats.", "note": "This is one small glass. Its step scatters from glass to glass by 0.6 to 1.2 V, depending on the layer, so only the mean of many is a prediction. A state's shares are as the DFT code divides it among the atoms, and another division would give other shares.", "zero_of_the_shifts": "The blank only adds HfO₂ to HfO₂, which should shift nothing, yet its vacuum step lies 0.26 ± 0.05 V from that of the stack with no layer, for an unknown cause. So the zero of these shifts is unsure by about that much, and those from the blank were mostly more negative than the measured ones.", "threshold_shift_of_all_cells_V": {"mean": -0.481, "standard_error": 0.057, "cells": 124, "mean_from_the_stack_with_no_layer": -0.22}, "r2SCAN": {"vacuum_step_hafnia_less_silica_eV": -1.637, "slab_gap_eV": 1.632, "highest_filled_state_shares": {"O": 0.94, "Si": 0.03, "Hf": 0.0, "Ce": 0.03}, "lowest_empty_state_shares": {"O": 0.04, "Si": 0.0, "Hf": 0.0, "Ce": 0.96}, "threshold_shift_V": 0.144, "largest_force_left_eV_per_angstrom": 0.143, "dopants": {"Ce": {"effective_coordination_number": 4.68, "oxygen_bond_angstrom": 2.225, "share_of_its_oxygens_on_Si": 0.63, "share_of_its_oxygens_on_Hf": 0.27}}, "Si_O_Si_bridges": 37, "oxygens_on_one_Si": 22, "O_O_bonds": 0}, "HSE06_on_that_structure": {"vacuum_step_hafnia_less_silica_eV": -1.762, "slab_gap_eV": 3.077}, "structure_from_the_learned_potentials": {"cell_angstrom": [10.5, 10.5, 30.0], "elements": "O Si Si O O Si Si O O Si O O Si O O O O O Si O O O O O O O O O Si O O Si O O O Si Si O O O Si O O O Si O O Si O O Si Si Si O Si O O O O Si O O Si Si Si O Si Si O O O O Hf Hf O Hf Hf O O O Hf Hf O O O O O O O O O O Hf O O O Hf Hf Hf O O O O O O Hf O Hf O O O O O O O O O Hf Hf Hf O O O Hf O O O Hf O O Hf Hf Hf O O Hf O O Hf O O Hf O Hf Ce O O Ce O Ce O O O O O Ce Ce Ce O O O Ce O Ce O O O O", "tags": "100010111110100100110000101010101110111100001000010111000110101000100110121112112212122212122221121221112221121211222221211111121211212222111122111111111111111111111111", "positions_angstrom": [[10.296, 0.132, 10.093], [2.773, 7.508, 6.269], [5.548, 6.995, 7.073], [3.584, 1.217, 8.014], [2.327, 2.036, 10.148], [3.217, 6.475, 8.779], [10.363, 5.097, 10.768], [5.838, 4.53, 14.194], [3.273, 10.003, 10.127], [9.112, 7.395, 12.334], [8.31, 2.572, 9.326], [2.497, 7.604, 7.868], [9.414, 1.392, 15.502], [8.548, 8.969, 6.111], [0.393, 4.509, 6.847], [8.717, 8.773, 11.639], [6.854, 7.806, 7.585], [10.115, 5.268, 9.21], [3.52, 1.053, 9.613], [6.377, 5.697, 17.237], [9.142, 8.653, 8.681], [6.147, 5.694, 6.311], [2.276, 0.732, 5.881], [8.913, 0.657, 7.648], [1.267, 4.347, 11.1], [10.33, 0.14, 5.504], [0.085, 4.916, 14.468], [8.212, 4.478, 7.555], [5.794, 7.229, 16.919], [4.796, 1.503, 5.731], [9.062, 4.258, 11.265], [2.027, 4.667, 6.801], [3.146, 7.119, 10.262], [7.867, 6.414, 12.573], [4.91, 1.891, 10.006], [0.05, 9.358, 9.101], [5.213, 3.489, 9.71], [2.935, 7.289, 20.373], [10.35, 6.478, 11.631], [8.321, 5.798, 15.311], [6.69, 4.342, 7.012], [7.545, 0.778, 5.387], [4.416, 7.71, 6.116], [2.776, 3.269, 6.391], [1.812, 1.708, 16.747], [5.593, 3.934, 8.154], [2.401, 5.958, 5.833], [9.656, 5.201, 7.663], [9.346, 6.672, 7.052], [2.575, 2.941, 16.015], [8.824, 0.057, 6.116], [2.624, 3.394, 10.998], [9.867, 5.562, 15.784], [1.031, 8.431, 9.966], [1.202, 10.078, 6.209], [2.55, 5.073, 8.289], [4.798, 6.534, 8.433], [2.644, 0.335, 17.049], [3.873, 4.214, 10.3], [6.364, 1.635, 6.144], [6.484, 3.991, 10.605], [6.475, 1.238, 7.727], [7.904, 3.211, 10.745], [3.366, 1.736, 6.498], [7.773, 1.135, 8.71], [0.888, 9.844, 7.799], [2.494, 8.596, 10.652], [8.456, 7.984, 7.377], [6.737, 3.186, 5.899], [9.726, 4.845, 17.227], [7.569, 0.274, 10.038], [1.851, 8.677, 5.615], [4.483, 3.233, 20.502], [4.544, 2.124, 24.187], [2.753, 5.34, 14.19], [7.971, 3.086, 20.51], [1.016, 8.417, 20.521], [2.792, 0.975, 24.611], [4.532, 1.869, 18.983], [9.826, 9.743, 20.847], [2.79, 10.041, 23.083], [6.296, 10.04, 23.082], [6.274, 4.482, 20.947], [4.543, 3.377, 22.605], [1.232, 1.885, 18.315], [6.295, 8.667, 24.552], [9.794, 8.666, 24.563], [8.054, 8.629, 22.6], [2.763, 6.114, 17.206], [2.791, 6.228, 24.612], [6.301, 9.774, 20.957], [4.543, 0.652, 22.796], [9.791, 4.786, 23.088], [8.043, 5.904, 22.792], [6.294, 0.975, 24.61], [2.845, 9.77, 20.939], [8.113, 8.453, 20.467], [4.543, 7.374, 24.184], [2.677, 5.715, 19.126], [1.035, 8.628, 22.6], [8.046, 3.379, 22.603], [6.291, 7.273, 20.787], [8.129, 7.066, 18.953], [6.236, 1.95, 20.955], [1.042, 0.655, 22.794], [2.79, 4.788, 23.09], [4.542, 5.902, 22.797], [0.965, 3.111, 20.458], [9.755, 4.454, 20.944], [6.295, 3.416, 24.558], [2.782, 4.487, 20.971], [8.045, 0.655, 22.792], [8.697, 2.786, 15.017], [0.586, 1.502, 15.613], [1.042, 3.377, 22.608], [2.789, 8.667, 24.552], [6.293, 6.226, 24.61], [8.045, 2.122, 24.185], [6.293, 4.788, 23.087], [6.362, 5.861, 19.342], [4.544, 8.627, 22.6], [8.005, 4.564, 19.112], [5.178, 7.448, 18.47], [6.19, 0.664, 19.408], [1.144, 9.818, 19.038], [9.757, 1.959, 20.134], [10.101, 9.434, 17.085], [8.045, 7.374, 24.183], [9.831, 7.21, 20.788], [9.789, 3.414, 24.561], [9.794, 0.362, 18.711], [2.891, 0.563, 19.188], [1.04, 7.375, 24.184], [0.899, 7.122, 18.845], [9.79, 6.223, 24.612], [9.793, 10.036, 23.085], [9.793, 0.971, 24.613], [1.041, 5.903, 22.796], [4.62, 8.46, 20.439], [7.98, 9.994, 19.037], [2.64, 1.991, 20.625], [9.767, 5.77, 19.254], [2.793, 3.417, 24.563], [1.042, 2.121, 24.19], [1.606, 7.048, 13.671], [1.029, 4.555, 19.107], [2.957, 2.99, 12.51], [7.665, 4.513, 13.547], [9.876, 7.84, 13.714], [8.806, 8.562, 15.633], [4.75, 6.951, 15.737], [0.087, 7.013, 16.045], [0.149, 1.871, 12.838], [4.569, 9.882, 19.001], [7.377, 2.156, 18.764], [4.198, 4.851, 15.789], [1.688, 8.36, 17.018], [9.028, 0.383, 11.725], [9.039, 1.371, 17.091], [6.878, 8.347, 16.492], [8.943, 0.097, 14.65], [1.313, 3.094, 13.858], [5.711, 3.194, 16.564], [7.565, 3.558, 16.976], [7.806, 2.28, 12.051], [4.519, 4.76, 19.09], [2.356, 8.495, 12.25], [2.144, 8.507, 15.098]]}, "structure_after_r2SCAN": {"cell_angstrom": [10.5, 10.5, 30.0], "elements": "O Si Si O O Si Si O O Si O O Si O O O O O Si O O O O O O O O O Si O O Si O O O Si Si O O O Si O O O Si O O Si O O Si Si Si O Si O O O O Si O O Si Si Si O Si Si O O O O Hf Hf O Hf Hf O O O Hf Hf O O O O O O O O O O Hf O O O Hf Hf Hf O O O O O O Hf O Hf O O O O O O O O O Hf Hf Hf O O O Hf O O O Hf O O Hf Hf Hf O O Hf O O Hf O O Hf O Hf Ce O O Ce O Ce O O O O O Ce Ce Ce O O O Ce O Ce O O O O", "tags": "100010111110100100110000101010101110111100001000010111000110101000100110121112112212122212122221121221112221121211222221211111121211212222111122111111111111111111111111", "positions_angstrom": [[10.243, 0.098, 10.122], [2.773, 7.508, 6.269], [5.548, 6.995, 7.073], [3.584, 1.217, 8.014], [2.351, 1.992, 10.176], [3.217, 6.475, 8.779], [10.366, 5.026, 10.756], [6.016, 4.221, 14.608], [3.303, 9.979, 10.124], [9.084, 7.256, 12.351], [8.307, 2.546, 9.352], [2.497, 7.604, 7.868], [9.131, 1.065, 15.605], [8.548, 8.969, 6.111], [0.393, 4.509, 6.847], [8.666, 8.613, 11.634], [6.854, 7.806, 7.585], [10.115, 5.268, 9.21], [3.546, 1.032, 9.609], [6.089, 5.364, 17.267], [9.142, 8.653, 8.681], [6.147, 5.694, 6.311], [2.276, 0.732, 5.881], [8.913, 0.657, 7.648], [1.267, 4.292, 11.08], [10.33, 0.14, 5.504], [-0.396, 4.454, 14.515], [8.212, 4.478, 7.555], [5.57, 6.935, 16.993], [4.796, 1.503, 5.731], [9.086, 4.175, 11.279], [2.027, 4.667, 6.801], [3.136, 7.103, 10.271], [7.875, 6.244, 12.644], [4.937, 1.871, 10.0], [0.05, 9.358, 9.101], [5.211, 3.478, 9.705], [2.61, 6.899, 20.399], [10.35, 6.393, 11.642], [8.206, 5.888, 15.371], [6.69, 4.342, 7.012], [7.545, 0.778, 5.387], [4.416, 7.71, 6.116], [2.776, 3.269, 6.391], [1.5, 1.418, 16.846], [5.593, 3.934, 8.154], [2.401, 5.958, 5.833], [9.656, 5.201, 7.663], [9.346, 6.672, 7.052], [2.261, 2.677, 16.143], [8.824, 0.057, 6.116], [2.616, 3.339, 11.046], [9.67, 5.316, 15.834], [1.034, 8.438, 9.977], [1.202, 10.078, 6.209], [2.55, 5.073, 8.289], [4.798, 6.534, 8.433], [2.33, 0.04, 17.123], [3.871, 4.163, 10.354], [6.364, 1.635, 6.144], [6.486, 3.99, 10.595], [6.475, 1.238, 7.727], [7.885, 3.185, 10.762], [3.366, 1.736, 6.498], [7.773, 1.135, 8.71], [0.888, 9.844, 7.799], [2.503, 8.591, 10.652], [8.456, 7.984, 7.377], [6.737, 3.186, 5.899], [9.399, 4.607, 17.253], [7.531, 0.247, 10.02], [1.851, 8.677, 5.615], [4.152, 2.837, 20.568], [4.203, 1.673, 24.247], [2.425, 5.128, 14.305], [7.633, 2.677, 20.543], [0.686, 8.007, 20.579], [2.452, 0.525, 24.671], [4.191, 1.483, 19.073], [9.502, 9.32, 20.892], [2.45, 9.591, 23.144], [5.955, 9.589, 23.142], [5.95, 4.057, 20.996], [4.202, 2.926, 22.665], [0.906, 1.549, 18.408], [5.955, 8.216, 24.612], [9.453, 8.215, 24.623], [7.713, 8.178, 22.66], [2.553, 5.781, 17.312], [2.45, 5.777, 24.672], [5.96, 9.35, 21.006], [4.203, 0.202, 22.856], [9.45, 4.336, 23.148], [7.702, 5.454, 22.852], [5.953, 0.524, 24.67], [2.507, 9.355, 21.007], [7.768, 8.038, 20.533], [4.202, 6.924, 24.244], [2.326, 5.304, 19.212], [0.694, 8.178, 22.66], [7.705, 2.928, 22.663], [5.946, 6.838, 20.87], [7.789, 6.667, 19.038], [5.926, 1.518, 21.014], [0.701, 0.205, 22.855], [2.449, 4.337, 23.15], [4.201, 5.451, 22.857], [0.613, 2.7, 20.508], [9.404, 4.024, 20.994], [5.954, 2.966, 24.618], [2.434, 4.076, 21.018], [7.704, 0.205, 22.852], [8.34, 2.422, 15.145], [0.291, 1.248, 15.688], [0.701, 2.927, 22.668], [2.448, 8.217, 24.612], [5.952, 5.776, 24.671], [7.704, 1.672, 24.246], [5.952, 4.338, 23.147], [6.035, 5.459, 19.409], [4.203, 8.176, 22.66], [7.672, 4.156, 19.129], [4.937, 7.114, 18.535], [5.852, 0.26, 19.462], [0.84, 9.417, 19.097], [9.402, 1.539, 20.175], [9.833, 8.996, 17.146], [7.704, 6.924, 24.243], [9.51, 6.793, 20.842], [9.448, 2.964, 24.622], [9.475, -0.071, 18.789], [2.555, 0.186, 19.28], [0.699, 6.925, 24.245], [0.581, 6.722, 18.886], [9.449, 5.772, 24.672], [9.452, 9.586, 23.146], [9.452, 0.521, 24.673], [0.7, 5.452, 22.856], [4.299, 8.058, 20.502], [7.654, 9.602, 19.114], [2.292, 1.589, 20.715], [9.424, 5.369, 19.313], [2.452, 2.966, 24.623], [0.701, 1.671, 24.25], [1.592, 6.997, 13.646], [0.678, 4.152, 19.158], [2.854, 2.93, 12.578], [7.716, 4.305, 13.625], [9.86, 7.709, 13.72], [8.584, 8.209, 15.621], [4.503, 6.714, 15.807], [0.098, 6.644, 15.98], [-0.014, 1.711, 12.88], [4.211, 9.488, 19.061], [6.986, 1.784, 18.771], [3.962, 4.584, 15.885], [1.482, 7.985, 17.104], [8.911, 0.258, 11.729], [8.741, 0.955, 17.18], [6.668, 8.05, 16.594], [8.722, -0.212, 14.699], [1.181, 2.858, 13.948], [5.199, 2.897, 16.713], [7.133, 3.173, 16.992], [7.736, 2.262, 12.07], [4.194, 4.389, 19.169], [2.353, 8.479, 12.256], [1.987, 8.335, 15.179]]}, "run_times": ["melt and quench of 2 cells with the learned potential PET-MAD, 64 runs (168 atoms): 2,114 to 5,692 s each on 4 vCPUs (AMD EPYC, Intel Xeon).", "r²SCAN relaxation, 128 runs (168 atoms): 595 to 18,327 s each on 16 vCPUs (AMD EPYC, Intel Xeon).", "HSE06 single point, 4 runs (168 atoms): 548 to 1,435 s each on 16 vCPUs (AMD EPYC, Intel Xeon)."]}